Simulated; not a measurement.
{"formula": "TiFe2", "space_group": "P6_3/mmc", "property": "dilute substitutional solute", "of": {"solute": "Si"}, "method": {"name": "r²SCAN supercell, relaxed in a fixed cell and corrected for its strain", "program": "dft", "known_error": "In pure non-magnetic metals, plain r²SCAN missed 22 measured heats of solution by 0.13 eV on average and up to 0.5, 32 changes of volume by 0.6 Å³ and up to 3.8, with transition metals' the worst, and 18 bindings with a vacancy by 0.07 eV and up to 0.2, and all three heats at saturation were 0.3 to 0.7 eV too high; no compound was checked; no magnet was checked in this functional."}, "notes": ["One atom of Si took the place of one of Fe or Ti in a ferrimagnetic supercell of 96 atoms that repeats every 9.7 Å, and the atoms were relaxed in the fixed cell. Each of three unlike sites was calculated.", "An element's sites are numbered in the order in which the structure lists them.", "The remaining notes are on the crystal's structure and ground state.", "A real form can lie above another if it is made at high pressure or temperature. DFT can also misrank two forms, as r²SCAN puts rutile above anatase, and hcp Co above bcc.", "r²SCAN puts the magnetic metals Cr, Fe and Co too low in energy beside many of their compounds, so one that has been made can seem unstable, most of all where that element is among its competing phases.", "r²SCAN can give a metal moments that are too large, or that the real one lacks, and can choose the wrong order."], "structure": {"cell": {"a": 4.844, "c": 7.852}, "sites": [["Ti", "4f", "1/3", "2/3", 0.0604], ["Fe", "2a", 0, 0, 0], ["Fe", "6h", 0.8311, 0.6622, 0.25]], "relaxed_in": "r²SCAN", "starting_structure": "a measured one from the Crystallography Open Database"}, "values": {"replaces": "Fe", "site": ["Fe", "2a", 0, 0, 0], "heat_of_solution_from_its_element_eV": -1.58, "chemical_potential_of_the_replaced_atom_for_that_heat_from_its_element_eV": -0.18, "heat_of_solution_at_saturation_eV": 0.25, "change_of_volume_Å3_per_solute_atom": -1.8}, "ground_state": {"method": "r²SCAN", "program": "dft", "energy_above_hull_meV_per_atom": 7, "magnetic_order": "ferrimagnetic"}, "notes_on_the_results": {"notes": ["Its heat of solution on Fe1 is −1.58 eV, counted from Si (space group Fd-3m), so dissolving it gives off heat. That is for the growth of the host that favours the solute most, with a chemical potential, counted from the element at 0 K, of −0.18 eV for Fe, in equilibrium with solid TiFe from the Materials Project. The heat would be −1.40 eV on Fe2 and −0.13 eV on Ti, in the growth that favours each. So those differences needn't be site preferences. The Si prefers the site of Fe1 to that of Ti by 1.80 eV where the host is grown poorest in Fe, and the site of Fe1 to that of Ti by 1.28 eV where it is poorest in Ti. At saturation the heat on Fe1 is 0.25 eV, with chemical potentials, counted from the elements at 0 K, of −1.65 eV for Si and 0.00 eV for Fe, in equilibrium with solid Ti₂Fe₃Si (structure by analogy). That heat depends on how stable solid Ti₂Fe₃Si really is, for which only a predicted structure was used. The higher the heat at saturation, the less dissolves.", "With the Si on Fe1, relaxing moves the nearest atoms: 6 Fe by under 0.01 Å; 6 Ti by 0.02 Å inwards. The Si stays on the site, and as nearest neighbours has 6 Fe at 2.42 Å and 6 Ti at 2.82 Å. By the cell's stress and the host's bulk modulus, each atom of Si would shrink the crystal by 1.8 Å³, or 14% of a mean atom's volume. The Si has next to no moment. It changes the crystal's net moment by −2.79 μB.", "On Fe2 the Si would change the volume by −1.7 Å³, and has 6 Fe at 2.39 to 2.46 Å and 6 Ti at 2.80 to 2.84 Å. On Ti it would change the volume by −4.0 Å³, and has 12 Fe at 2.75 to 2.85 Å and 4 Ti at 2.86 to 2.93 Å.", "No site between the atoms was calculated. Each cell was relaxed again after the Si had been pushed 0.3 Å off its place, so that no symmetry could hold it. That gained no more than 0.02 eV. A lower form may still have been missed. Zero-point motion and the entropy of vibrations are left out.", "The remaining notes are on the crystal's structure and ground state.", "The crystal lies 7 meV per atom above another structure of this formula, one built by analogy in space group Fd-3m."]}, "run_times": {"this_property": ["Choice of a supercell: 2 s on 16 vCPUs (AMD EPYC).", "r²SCAN single point (12 atoms, 1,152 k-points, spin-polarised): 63 s on 4 vCPUs (Intel Xeon 6975P-C).", "r²SCAN single point, 5 runs (spin-polarised): from 19 s (12 atoms, 1,152 k-points) to 21 min (96 atoms, 144 k-points) on 16 vCPUs (Intel Xeon), summing to 48 min.", "r²SCAN relaxation in a fixed cell, 9 runs (96 atoms, 18 k-points, spin-polarised): from 1.9 min (4 steps) to 13 min (5 steps) on 16 vCPUs (Intel Xeon), summing to 53 min.", "Together these used 27 vCPU-hours.", "Its runs, timed or not, include those on the perfect crystal, but not any shared ones behind its elements' energies and its competing phases."]}}